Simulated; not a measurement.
{"formula": "ZrRhCu", "space_group": "Imm2", "property": "Bader charges", "method": {"name": "r²SCAN, with Bader's analysis of the density", "program": "our DFT code", "known_error": "In our tests on over 100 crystals, our DFT code's and VASP's mean charges of an element differed by 0.01 e in the median, and by about 0.3 e at most, in perchlorates, where our DFT code's match a calculation with all the electrons."}, "notes": ["A Bader charge is not an oxidation state: in a salt it's usually smaller, and in an alloy it also counts how the atoms share the space.", "Our own script averages the atoms' charges, and gives any maximum of the density on a bond between two like atoms of a non-metal or metalloid to those atoms.", "Electrons between the atoms, as in an electride, count as an atom's unless the density has a maximum there."], "values": {"mean_charges_e": {"Zr": 1.59, "Rh": -1.15, "Cu": -0.44}, "mean_basin_volumes_Å3": {"Zr": 13.1, "Rh": 19.7, "Cu": 14.5}}, "structure": {"cell": {"a": 3.208, "b": 3.522, "c": 8.387}, "sites": [["Zr", "2a", 0, 0, 0], ["Rh", "2a", 0, 0, 0.337], ["Cu", "2a", 0, 0, 0.6729]], "relaxed_in": "r²SCAN", "starting_structure": "a calculated one from the Alexandria database"}, "ground_state": {"method": "r²SCAN", "program": "our DFT code", "energy_above_hull_meV_per_atom": 67, "magnetic_order": "none"}, "notes_on_the_results": {"notes": ["The remaining notes are on the crystal's structure and ground state.", "Another structure of this formula, one from Alexandria in space group Cmcm, lies 58 meV per atom below the crystal."]}, "run_times": {"this_property": ["Our DFT code, r²SCAN single point with Bader charges (3 atoms, 4,608 k-points): 56 s on 4 vCPUs (Intel Xeon)."]}}